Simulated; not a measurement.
{"formula": "RbPtNpS3", "space_group": "Cmcm", "property": "magnetic ground state among collinear orders", "method": {"name": "r²SCAN+rVV10", "program": "dft", "known_error": "On compounds of Ce, Yb and the actinides in our tests, it told rightly whether a magnet has a net moment or is an antiferromagnet in 29 of 41, and gave moments to 30 of 43 that have no magnetic order."}, "notes": ["The moments are spins alone, and a site's is that within a sphere whose radius is about 0.4 of its atom's shortest bond.", "A label such as S1 counts that element's sites, in the structure's order.", "The values with spin–orbit coupling rest on a further run, with no atom moved and the spins started along c. All the others leave it out. A small change in an actinide's spin doesn't show that the coupling matters little.", "A partly filled 5f shell has several states in r²SCAN, and a calculation can end in one that is up to 0.1 eV per atom above the lowest, with another gap and another ranking of the magnetic orders.", "The moments on neptunium are the spins alone, without the orbital moment, which opposes the spin and is usually as large or larger. The real moments on neptunium, and their order, may be quite different, or they may vanish.", "r²SCAN puts the filled 5f levels of neptunium too high and the empty ones too low, which can close a gap.", "r²SCAN+rVV10 can give a metal moments that are too large, or that the real one lacks, and can choose the wrong order."], "caution": "Some of these results are doubtful; see the notes after them.", "values": {"magnetic_order": "antiferromagnetic", "kind_of_order_is_decided_in_this_method": false, "net_moment_μB_per_formula_unit": 0.0, "site_moments_μB": {"Pt": [0.17, -0.17], "Np": [2.94, -2.94], "S1": [0.08, -0.08], "S2": [0.08, -0.08]}, "with_spin_orbit": {"sizes_of_spin_moments_μB": {"Pt": 0.18, "Np": 2.75}}, "without_it_on_the_same_k_points": {"sizes_of_spin_moments_μB": {"Pt": 0.15, "Np": 2.94}}, "list_of_orders": [{"order": "parallel spins", "energy_meV_per_magnetic_atom": 0}, {"order": "the ground state's order (spins opposed in none of the Np–Np pairs at 5.15 Å and all at 7.63 Å)", "energy_meV_per_magnetic_atom": 0.6}, {"order": "spins opposed in half of the Np–Np pairs at 5.15 Å and half at 7.63 Å", "energy_meV_per_magnetic_atom": 7.1}, {"order": "spins opposed in half of the Np–Np pairs at 5.15 Å and all at 7.63 Å", "energy_meV_per_magnetic_atom": 7.1}, {"order": "spins opposed in all of the Np–Np pairs at 5.15 Å and all at 7.63 Å", "energy_meV_per_magnetic_atom": 14.3}]}, "structure": {"cell": {"a": 3.817, "b": 14.779, "c": 10.291}, "sites": [["Rb", "4c", 0, 0.2565, 0.25], ["Pt", "4c", 0, 0.5334, 0.25], ["Np", "4a", 0, 0, 0], ["S", "4c", 0, 0.9396, 0.25], ["S", "8f", 0, 0.3739, 0.5535]], "relaxed_in": "r²SCAN+rVV10", "starting_structure": "a calculated one from the Alexandria database"}, "ground_state": {"method": "r²SCAN+rVV10", "program": "dft", "energy_above_hull_meV_per_atom": 92}, "notes_on_the_results": {"notes": ["By their coarse meshes of k-points, the list's energies can be several meV off.", "The magnetic order is undecided, since the lowest states are too close to rank with confidence. One of them has a net moment of 2.7 μB per formula unit, and the values are for another. Spins are parallel out to 6.41 Å, and opposed in 2/3 of the Np–Np pairs at 7.63 Å and in 2/3 at 9.20 Å. The spins form alternating (010) layers, 7.4 Å apart. The pairs that S bridges at over 140° are Np–S–Np at 5.15 Å (142°), all parallel.", "This is the lowest state found from 11 collinear starts. The list's distances and energies, per Np, are from rougher runs with fewer k-points, on the structure relaxed from parallel spins. With the full k-points, and relaxed only where that promised a gain, this state lies 0.3 meV per Np below parallel spins. Relaxing this order promised next to no gain, so its structure is the one to which the parallel start relaxed. The list leaves out further states, from +13.6 up.", "Spin–orbit coupling takes the ground state's density of states at the Fermi level from 0.28 to 0.39 per eV per atom."]}}